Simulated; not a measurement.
{"formula": "Y3ScSe4", "space_group": "Cmmm", "property": "Bader charges", "method": {"name": "r²SCAN, with Bader's analysis of the density", "program": "our DFT code", "known_error": "In our tests on over 100 crystals, our DFT code's and VASP's mean charges of an element differed by 0.01 e in the median, and by about 0.3 e at most, in perchlorates, where our DFT code's match a calculation with all the electrons."}, "notes": ["A Bader charge is not an oxidation state: in a salt it's usually smaller, and in an alloy it also counts how the atoms share the space.", "Our own script averages the atoms' charges, and gives any maximum of the density on a bond between two like atoms of a non-metal or metalloid to those atoms.", "Electrons between the atoms, as in an electride, count as an atom's unless the density has a maximum there."], "values": {"mean_charges_e": {"Y": 1.69, "Sc": 1.56, "Se": -1.65}, "mean_basin_volumes_Å3": {"Y": 16.0, "Sc": 12.3, "Se": 31.0}}, "structure": {"cell": {"a": 8.051, "b": 11.382, "c": 4.024}, "sites": [["Y", "2a", 0, 0, 0], ["Y", "4f", 0.25, 0.25, 0.5], ["Sc", "2b", 0.5, 0, 0], ["Se", "4h", 0.26, 0, 0.5], ["Se", "4i", 0, 0.2551, 0]], "relaxed_in": "r²SCAN", "starting_structure": "a calculated one from the Alexandria database"}, "ground_state": {"method": "r²SCAN", "program": "our DFT code", "energy_above_hull_meV_per_atom": 20, "magnetic_order": "none"}, "run_times": {"this_property": ["Our DFT code, r²SCAN single point with Bader charges (8 atoms, 432 k-points): 22 s on 4 vCPUs (AMD EPYC)."]}}